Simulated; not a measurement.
{"formula": "BaVN2", "space_group": "Cmce", "property": "surface energy and band edges", "of": {"face": "(0 1 0)", "termination": "Ba, with N at 0.63 Å beneath it as cut"}, "method": {"name": "r²SCAN on a slab, with HSE06 for the band edges that are marked so", "program": "dft", "known_error": "In our tests on ten faces, ionisation energies were on average 0.4 eV off in HSE06 and 0.8 in r²SCAN, and up to 1.1 and 1.7 too low (MgO), and seven faces' affinities 0.3 and 0.4 eV off on average, and up to 0.9 and 1.2; the surface energy is untested."}, "notes": ["The band edges given are the crystal's own.", "The surface stress is rough: in our test on one face of a metal, it went from 0.8 to 1.9 N/m with the mesh and the thickness.", "The cut breaks 26.9 Ba–N (2.96 to 3.24 Å) bonds per nm², for the two new faces together.", "The slab is bare and stoichiometric. A learned potential (PET-OMat) chose its cut and starting positions, from which r²SCAN relaxed it, with its middle held. A reconstruction may have been missed."], "caution": "Some of these results are doubtful; see the notes after them.", "values": {"surface_energy_J_per_m2": 0.54, "ionisation_energy_eV": 2.02, "electron_affinity_eV": 1.69, "ionisation_energy_hse06_eV": 1.75, "electron_affinity_hse06_eV": 0.55, "work_function_eV": 1.99, "gap_at_face_eV": 0.0, "tensile_surface_stress_averaged_over_directions_N_per_m": 1.0, "outer_atoms_move_out_from_slab_middle_A": {"Ba": -0.03}}, "structure": {"cell": {"a": 5.785, "b": 11.855, "c": 7.709}, "sites": [["Ba", "8f", 0, 0.1692, 0.0701], ["V", "8f", 0, 0.0549, 0.642], ["N", "8e", 0.25, 0.3838, 0.25], ["N", "8f", 0, 0.1032, 0.412]], "relaxed_in": "r²SCAN", "starting_structure": "a calculated one from the Materials Project", "slab": {"atoms": 48, "thickness_A": 17.8, "surface_cell": {"a": 5.79, "b": 7.71, "gamma": 90.0}}}, "ground_state": {"method": "r²SCAN", "program": "dft", "energy_above_hull_meV_per_atom": 25, "magnetic_order": "none"}, "notes_on_the_results": {"notes": ["Those differ slightly, which adds to the error of any difference between the runs, and can by itself fail a check.", "The face has states of its own at the Fermi level. Moments or a larger reconstruction could open a gap and lower the energy.", "HSE06 was run on a mesh that is coarse for a slab with no gap, so its band edges are less sure.", "HSE06 changes the step in potential across the face by 0.8 eV, far more than usual, so its band edges are less sure.", "The remaining notes are on the crystal's structure and ground state.", "In r²SCAN, a gap as narrow as this crystal's is often half the real one, or less."]}, "run_times": {"this_property": ["The learned potential PET-OMat, first guess at the structure, which DFT may not use (16 atoms): 8 s on 4 vCPUs (AMD EPYC).", "The learned potential PET-OMat, screening and relaxations of candidate slabs, 3 runs (at most 128 atoms): from 4.2 min (1 face) to 12 min (14 faces) on 16 vCPUs (AMD EPYC), summing to 22 min.", "r²SCAN relaxation in a fixed cell, 12 runs (cell with vacuum): from 35 s (48 atoms, 16 k-points, 6 steps) to 7.2 min (96 atoms, 21 k-points, 6 steps) on 16 vCPUs (Intel Xeon), summing to 25 min.", "r²SCAN single point, 2 runs (80 k-points, cell with vacuum): 1.8 min (32 atoms) and 2.4 min (48 atoms) on 16 vCPUs (Intel Xeon).", "r²SCAN single point (32 atoms, 12 k-points, cell with vacuum): 85 s on 4 vCPUs (Intel Xeon).", "r²SCAN single point, 12 runs: from 22 s (48 atoms, 8 k-points, cell with vacuum) to 13 min (80 atoms, 60 k-points, cell with vacuum) on 16 vCPUs, summing to 34 min.", "HSE06 single point with band energies (16 atoms, 90 k-points, bands at 3 k-points): 38 s on 16 vCPUs (Intel Xeon).", "r²SCAN single point with band energies (16 atoms, 90 k-points, bands at 1 k-point): 17 s on 4 vCPUs (Intel Xeon).", "HSE06 single point (32 atoms, 12 k-points, cell with vacuum): 13 min on 16 vCPUs (Intel Xeon).", "HSE06 single point, 3 runs (8 k-points, cell with vacuum): from 2.9 min (48 atoms) to 17 min (64 atoms) on 16 vCPUs (Intel Xeon), summing to 25 min.", "Together these used 33 vCPU-hours.", "These runs were for 4 cuts of its faces together."]}}